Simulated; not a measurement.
{"material": "Sr(111) on ZrO₂(−111) (baddeleyite structure)", "family": "metal films on ceramics with which they would react", "design": {"metal": "Sr(111)", "substrate": "ZrO2(-111)"}, "interface": "Sr(111) on ZrO₂(−111) (baddeleyite structure)", "metal_structure": "fcc", "model": "A clean film on a clean face, at 0 K. It is strained to a common cell with at least six of its atoms to a layer, and never to a smaller one or a multiple of that, even where the two lattices match, so it usually meets the face at many different sites. The work of adhesion is the work to part them, or twice the metal's surface energy if that is less. The contact angle follows from it by the Young–Dupré equation.", "method": "r²SCAN+rVV10 with PAW at 450 eV, in the DFT code. The learned potential PET-MAD searched for the face's reconstruction and the film's placing, and DFT relaxed the lowest that it found, with the ceramic's lower half held and the film's outer layers rigid. There is no dipole correction. Each material's crystal and surface energy, and an insulator's band edges, were calculated once beforehand, and aren't among this design's timed runs.", "check_against_measurements": {"summary": "This method failed its check. On 45 pairs that would react, changes in the work of adhesion were 1.3 J/m² from those of liquid drops, mostly read at second hand, where 0.45 was allowed and predicting none gives 0.94. Under half of the large changes had the right sign. The drops' works were divided by 0.78, for temperature. A real drop lies on the products of its reaction, while this film lies on the unreacted crystal. The angle was not scored, and the height and any barrier are unchecked.", "properties": {}}, "warnings": ["To fit the cell, the film is strained by over 7% in one direction, far more than a thick film would hold. The work to part is that strained film's, while the metal's surface energy, which sets the contact angle and caps the work of adhesion, is the unstrained one.", "A barrier below about 1 eV may be no barrier at all, since r²SCAN's Fermi level stops near its own conduction edge, which lies up to 0.8 eV below HSE06's."], "caution": "Some of these results are doubtful; see the notes after them.", "work_of_adhesion_J_per_m2": 0.86, "work_to_part_J_per_m2": 1.06, "work_to_part_before_sides_relax_J_per_m2": 1.59, "work_to_part_by_PET_MAD_J_per_m2": 0.94, "given_back_as_sides_relax_J_per_m2": {"film": 0.15, "ceramic": 0.39}, "contact_angle_degrees": 0, "metal_surface_energy_J_per_m2": 0.43, "ceramic_surface_energy_mean_of_both_faces_J_per_m2": 1.38, "first_layer_above_highest_ceramic_atom_angstrom": 1.62, "first_layer_to_nearest_ceramic_atom": {"Sr–O": {"least_angstrom": 2.37, "mean_angstrom": 2.48, "film_atoms": 8, "film_atoms_near_the_least": 8, "near_means_within_angstrom": 0.35}, "Sr–Zr": {"least_angstrom": 3.35, "mean_angstrom": 3.48, "film_atoms": 8, "film_atoms_near_the_least": 7, "near_means_within_angstrom": 0.35}}, "in_the_top_angstrom_of_a_cell_of_the_bare_face": "4 O and 1 Zr", "area_angstrom2": 133.0, "film_principal_strains": [0.084, -0.037], "angle_as_laid_between_film_shortest_in_plane_bond_and_face_shortest_repeat_degrees": 21.1, "k_mesh": [4, 2, 1], "electron_barrier_with_HSE06_edges_eV": 0.68, "ceramic_HSE06_gap_on_its_mesh_eV": 5.23, "barrier_range_over_the_middle_atoms_eV": 0.83, "barrier_definition": "The bulk's HSE06 conduction edge, lined up on the electrostatic potential at the slab's middle atoms, less the slab's r²SCAN+rVV10 Fermi level. The range is the span of those atoms' line-ups. That span is between single sites of a thin, relaxed slab, and isn't the mean's error. In 173 test designs the innermost atoms alone moved the mean by at most about 0.25 eV.", "bulk_HSE06_and_r2SCAN_edges_seconds_on_16_CPUs": 103, "crystals": ["ZrO₂ is indexed in P21/c, with a = 5.131 Å, b = 5.232 Å, c = 5.290 Å, β = 99.2°, as DFT relaxed it."], "structure_relaxed_by_PET_MAD": {"cell_angstrom": [[3.255, 6.566, 0.0], [-17.009, 6.566, 0.0], [0.0, 0.0, 32.191]], "elements": ["O", "O", "O", "O", "O", "O", "O", "O", "O", "Zr", "Zr", "Zr", "O", "O", "O", "Zr", "Zr", "Zr", "Zr", "Zr", "Zr", "O", "O", "O", "Zr", "Zr", "Zr", "O", "O", "O", "O", "O", "O", "O", "O", "O", "O", "O", "O", "O", "O", "O", "O", "O", "O", "Zr", "Zr", "Zr", "O", "O", "O", "Zr", "Zr", "Zr", "Zr", "Zr", "Zr", "O", "O", "O", "Zr", "Zr", "Zr", "O", "O", "O", "O", "O", "O", "O", "O", "O", "O", "O", "O", "O", "O", "O", "O", "O", "O", "Zr", "Zr", "Zr", "O", "O", "O", "Zr", "Zr", "Zr", "Zr", "Zr", "Zr", "O", "O", "O", "Zr", "Zr", "Zr", "O", "O", "O", "O", "O", "O", "O", "O", "O", "Sr", "Sr", "Sr", "Sr", "Sr", "Sr", "Sr", "Sr", "Sr", "Sr", "Sr", "Sr", "Sr", "Sr", "Sr", "Sr", "Sr", "Sr", "Sr", "Sr", "Sr", "Sr", "Sr", "Sr", "Sr", "Sr", "Sr", "Sr", "Sr", "Sr", "Sr", "Sr"], "positions_angstrom": [[-8.527, 8.137, 5.5], [-1.772, 8.137, 5.5], [-15.281, 8.137, 5.5], [-5.552, 9.013, 5.938], [-2.052, 2.448, 5.938], [-12.307, 9.013, 5.938], [-10.285, 5.801, 6.017], [-3.531, 5.801, 6.017], [-13.785, 12.367, 6.017], [-3.543, 8.064, 6.373], [-0.044, 1.498, 6.373], [-10.298, 8.064, 6.373], [-6.641, 3.634, 6.358], [0.113, 3.634, 6.358], [-10.141, 10.199, 6.358], [-8.654, 4.407, 6.643], [-1.899, 4.407, 6.643], [-12.154, 10.973, 6.643], [-5.319, 5.115, 6.913], [1.436, 5.115, 6.913], [-12.073, 5.115, 6.913], [-7.284, 6.0, 6.698], [-0.53, 6.0, 6.698], [-14.039, 6.0, 6.698], [-7.156, 8.067, 6.938], [-3.656, 1.501, 6.938], [-13.91, 8.067, 6.938], [-7.359, 10.236, 7.44], [-3.859, 3.671, 7.44], [-14.114, 10.236, 7.44], [-5.155, 7.091, 7.634], [1.6, 7.091, 7.634], [-11.909, 7.091, 7.634], [-9.124, 8.015, 7.989], [-2.37, 8.015, 7.989], [-15.879, 8.015, 7.989], [-8.408, 4.09, 8.623], [-1.653, 4.09, 8.623], [-11.908, 10.656, 8.623], [-5.605, 4.805, 9.0], [1.15, 4.805, 9.0], [-12.359, 4.805, 9.0], [-6.884, 8.273, 9.226], [-3.384, 1.708, 9.226], [-13.639, 8.273, 9.226], [-7.13, 10.483, 9.546], [-3.63, 3.917, 9.546], [-13.884, 10.483, 9.546], [-10.166, 5.962, 9.634], [-3.412, 5.962, 9.634], [-13.666, 12.528, 9.634], [-5.38, 6.855, 9.808], [1.375, 6.855, 9.808], [-12.134, 6.855, 9.808], [-8.865, 7.52, 9.969], [-2.111, 7.52, 9.969], [-15.62, 7.52, 9.969], [-4.078, 8.43, 10.184], [-0.582, 1.857, 10.168], [-10.833, 8.421, 10.174], [-7.136, 3.899, 10.206], [-0.348, 3.896, 10.231], [-10.602, 10.454, 10.23], [-7.325, 6.104, 10.562], [-0.593, 6.105, 10.592], [-14.075, 6.1, 10.576], [-8.613, 9.557, 10.803], [-5.127, 2.984, 10.804], [-15.388, 9.561, 10.811], [-9.083, 3.81, 11.185], [-2.332, 3.747, 11.153], [-12.581, 10.36, 11.164], [-5.116, 6.425, 11.845], [1.581, 6.397, 11.892], [-11.868, 6.376, 11.868], [-9.087, 7.262, 12.192], [-2.362, 7.255, 12.223], [-15.879, 7.226, 12.18], [-6.86, 4.152, 12.353], [-0.127, 4.135, 12.407], [-10.342, 10.681, 12.382], [-7.09, 6.356, 12.692], [-0.311, 6.329, 12.798], [-13.788, 6.32, 12.735], [-6.912, 8.404, 12.952], [-3.488, 1.815, 13.121], [-13.718, 8.367, 12.948], [-8.93, 9.228, 12.995], [-5.42, 2.702, 12.855], [1.27, 2.609, 12.966], [-5.558, 9.976, 13.144], [-2.104, 3.408, 13.093], [-12.346, 9.938, 13.108], [-7.547, 10.753, 13.667], [-4.117, 4.213, 13.41], [-14.372, 10.715, 13.642], [-3.933, 6.273, 13.463], [2.934, 6.256, 13.441], [-10.572, 6.321, 13.468], [-3.928, 8.658, 13.928], [-0.692, 1.96, 13.725], [-10.878, 8.554, 13.764], [-8.564, 5.392, 13.914], [-1.913, 5.361, 13.937], [-12.106, 11.914, 13.87], [-5.783, 6.32, 14.348], [0.878, 6.196, 14.546], [-12.556, 6.238, 14.461], [-7.869, 14.955, 16.223], [-7.792, 10.78, 16.192], [-11.523, 17.121, 16.125], [-11.286, 12.77, 16.04], [-14.862, 18.838, 16.163], [-15.021, 14.612, 16.105], [-21.296, 19.58, 16.024], [-20.973, 15.253, 16.384], [-10.003, 10.801, 19.788], [-6.228, 13.206, 19.747], [-14.122, 12.551, 19.75], [-10.418, 14.96, 19.765], [-18.294, 14.255, 19.734], [-14.543, 16.681, 19.763], [-22.878, 15.695, 19.81], [-18.759, 18.275, 19.342], [-8.595, 13.105, 23.189], [-8.097, 9.002, 23.189], [-12.848, 14.747, 23.189], [-12.349, 10.643, 23.189], [-17.1, 16.388, 23.189], [-16.601, 12.285, 23.189], [-21.352, 18.03, 23.189], [-20.854, 13.926, 23.189], [-7.511, 15.294, 26.691], [-7.012, 11.19, 26.691], [-11.763, 16.935, 26.691], [-11.264, 12.832, 26.691], [-16.015, 18.577, 26.691], [-15.516, 14.473, 26.691], [-20.267, 20.218, 26.691], [-19.769, 16.115, 26.691]]}, "structure_relaxed_by_DFT": {"cell_angstrom": [[3.255, 6.566, 0.0], [-17.009, 6.566, 0.0], [0.0, 0.0, 32.191]], "elements": ["O", "O", "O", "O", "O", "O", "O", "O", "O", "Zr", "Zr", "Zr", "O", "O", "O", "Zr", "Zr", "Zr", "Zr", "Zr", "Zr", "O", "O", "O", "Zr", "Zr", "Zr", "O", "O", "O", "O", "O", "O", "O", "O", "O", "O", "O", "O", "O", "O", "O", "O", "O", "O", "Zr", "Zr", "Zr", "O", "O", "O", "Zr", "Zr", "Zr", "Zr", "Zr", "Zr", "O", "O", "O", "Zr", "Zr", "Zr", "O", "O", "O", "O", "O", "O", "O", "O", "O", "O", "O", "O", "O", "O", "O", "O", "O", "O", "Zr", "Zr", "Zr", "O", "O", "O", "Zr", "Zr", "Zr", "Zr", "Zr", "Zr", "O", "O", "O", "Zr", "Zr", "Zr", "O", "O", "O", "O", "O", "O", "O", "O", "O", "Sr", "Sr", "Sr", "Sr", "Sr", "Sr", "Sr", "Sr", "Sr", "Sr", "Sr", "Sr", "Sr", "Sr", "Sr", "Sr", "Sr", "Sr", "Sr", "Sr", "Sr", "Sr", "Sr", "Sr", "Sr", "Sr", "Sr", "Sr", "Sr", "Sr", "Sr", "Sr"], "positions_angstrom": [[-8.527, 8.137, 5.5], [-1.772, 8.137, 5.5], [-15.281, 8.137, 5.5], [-5.552, 9.013, 5.938], [-2.052, 2.448, 5.938], [-12.307, 9.013, 5.938], [-10.285, 5.801, 6.017], [-3.531, 5.801, 6.017], [-13.785, 12.367, 6.017], [-3.543, 8.064, 6.373], [-0.044, 1.498, 6.373], [-10.298, 8.064, 6.373], [-6.641, 3.634, 6.358], [0.113, 3.634, 6.358], [-10.141, 10.199, 6.358], [-8.654, 4.407, 6.643], [-1.899, 4.407, 6.643], [-12.154, 10.973, 6.643], [-5.319, 5.115, 6.913], [1.436, 5.115, 6.913], [-12.073, 5.115, 6.913], [-7.284, 6.0, 6.698], [-0.53, 6.0, 6.698], [-14.039, 6.0, 6.698], [-7.156, 8.067, 6.938], [-3.656, 1.501, 6.938], [-13.91, 8.067, 6.938], [-7.359, 10.236, 7.44], [-3.859, 3.671, 7.44], [-14.114, 10.236, 7.44], [-5.155, 7.091, 7.634], [1.6, 7.091, 7.634], [-11.909, 7.091, 7.634], [-9.124, 8.015, 7.989], [-2.37, 8.015, 7.989], [-15.879, 8.015, 7.989], [-8.408, 4.09, 8.623], [-1.653, 4.09, 8.623], [-11.908, 10.656, 8.623], [-5.605, 4.805, 9.0], [1.15, 4.805, 9.0], [-12.359, 4.805, 9.0], [-6.884, 8.273, 9.226], [-3.384, 1.708, 9.226], [-13.639, 8.273, 9.226], [-7.13, 10.483, 9.546], [-3.63, 3.917, 9.546], [-13.884, 10.483, 9.546], [-10.166, 5.962, 9.634], [-3.412, 5.962, 9.634], [-13.666, 12.528, 9.634], [-5.38, 6.855, 9.808], [1.375, 6.855, 9.808], [-12.134, 6.855, 9.808], [-8.865, 7.52, 9.969], [-2.111, 7.52, 9.969], [-15.62, 7.52, 9.969], [-4.088, 8.435, 10.152], [-0.592, 1.86, 10.157], [-10.849, 8.429, 10.171], [-7.129, 3.903, 10.232], [-0.356, 3.906, 10.245], [-10.612, 10.479, 10.249], [-7.335, 6.102, 10.531], [-0.607, 6.093, 10.551], [-14.086, 6.099, 10.548], [-8.636, 9.553, 10.768], [-5.128, 2.979, 10.786], [-15.4, 9.555, 10.767], [-9.088, 3.851, 11.147], [-2.333, 3.788, 11.128], [-12.585, 10.426, 11.134], [-5.12, 6.385, 11.8], [1.582, 6.324, 11.828], [-11.875, 6.29, 11.821], [-9.099, 7.224, 12.152], [-2.379, 7.248, 12.183], [-15.862, 7.205, 12.151], [-6.861, 4.117, 12.338], [-0.124, 4.095, 12.38], [-10.351, 10.666, 12.377], [-7.092, 6.342, 12.709], [-0.315, 6.308, 12.798], [-13.795, 6.332, 12.778], [-6.9, 8.402, 12.74], [-3.437, 1.785, 12.97], [-13.66, 8.375, 12.7], [-8.928, 9.199, 12.951], [-5.416, 2.666, 12.896], [1.297, 2.598, 12.933], [-5.56, 9.918, 13.118], [-2.088, 3.357, 13.08], [-12.331, 9.898, 13.078], [-7.61, 10.695, 13.662], [-4.118, 4.175, 13.399], [-14.391, 10.676, 13.609], [-3.914, 6.235, 13.428], [2.945, 6.238, 13.389], [-10.568, 6.259, 13.4], [-4.022, 8.646, 13.86], [-0.686, 1.875, 13.62], [-10.898, 8.491, 13.651], [-8.612, 5.33, 13.861], [-1.92, 5.338, 13.862], [-12.131, 11.883, 13.842], [-5.81, 6.291, 14.311], [0.854, 6.139, 14.5], [-12.553, 6.274, 14.461], [-8.12, 14.659, 16.109], [-7.861, 10.671, 16.175], [-11.639, 17.165, 16.08], [-11.407, 12.618, 16.081], [-15.014, 18.735, 16.123], [-15.225, 14.515, 16.029], [-21.279, 19.4, 16.047], [-20.946, 15.14, 16.31], [-10.024, 10.806, 19.68], [-6.232, 13.244, 19.636], [-14.147, 12.522, 19.675], [-10.423, 14.934, 19.671], [-18.285, 14.207, 19.682], [-14.511, 16.639, 19.677], [-22.801, 15.764, 19.716], [-18.749, 18.257, 19.336], [-8.575, 13.138, 23.093], [-8.076, 9.035, 23.093], [-12.827, 14.78, 23.093], [-12.328, 10.676, 23.093], [-17.08, 16.421, 23.093], [-16.581, 12.317, 23.093], [-21.332, 18.062, 23.093], [-20.833, 13.959, 23.093], [-7.49, 15.327, 26.595], [-6.991, 11.223, 26.595], [-11.742, 16.968, 26.595], [-11.244, 12.864, 26.595], [-15.995, 18.61, 26.595], [-15.496, 14.506, 26.595], [-20.247, 20.251, 26.595], [-19.748, 16.147, 26.595]]}, "work_of_adhesion_is_capped": "The calculated work to part is larger than the metal's own work of cohesion, so the work of adhesion is the latter. The work to part is the interface's, and a margin of under about 0.1 J/m² doesn't settle which would break first.", "notes_on_the_results": {"warnings": ["The first layer's atoms have moved sideways against one another by 0.8 Å in rms, so that layer has turned or rearranged under the rest of the film, and the results are for that structure. In PET-MAD this placing takes 0.94 J/m² to part, against a median of 0.94 for all 16.", "The ceramic's top, from which the height is taken, is at its highest O, and 0.21 Å above the bare face's. Of the atoms in its outer 1 Å, 5 of 12 O have risen by 0.10 to 0.24 Å and 2 of 12 O have sunk by 0.11 to 0.14 Å. The rest have kept their heights within 0.1 Å.", "By PET-MAD's energies of known phases, these two would react, by 0.21 eV an atom. This is their contact before any new phase has grown."]}, "run_times": ["search of a film's placings with PET-MAD (140 atoms): 152 s on 16 vCPUs (Intel Xeon).", "r²SCAN+rVV10 relaxation of a slab, 5 runs (32 to 140 atoms): 67 to 1,183 s each on 16 vCPUs (AMD EPYC, Intel Xeon).", "r²SCAN+rVV10 levels of a slab (140 atoms): 177 s on 16 vCPUs (AMD EPYC)."]}